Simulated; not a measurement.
{"formula": "LiCdAs", "space_group": "F-43m", "property": "elastic stiffness", "method": {"name": "r²SCAN, from the stresses under strains of about 1% with the atoms relaxed, at 0 K", "program": "dft", "known_error": "In our tests of r²SCAN on semiconductors and insulators without moments, the bulk modulus was typically 6% from the measured one (167 crystals), and the shear modulus 4%, mostly too high (57)."}, "notes": ["The constants are the independent ones, in Voigt's notation.", "The first three moduli are a polycrystal's, as Hill's means of Reuss's and Voigt's bounds, and they give the sound speeds and the Debye temperature. The hydrostatic bulk modulus is a single crystal's, in the limit of zero pressure. The minimum conductivity is Cahill's estimate of what vibrations alone would carry in the same solid fully disordered, at high temperature, and isn't the crystal's.", "An elastically stable crystal can still have unstable vibrations."], "caution": "The crystal's structure or ground state is in some doubt; see the notes after the results.", "structure": {"cell": {"a": 6.278}, "sites": [["Li", "4a", 0, 0, 0], ["Cd", "4b", 0.5, 0.5, 0.5], ["As", "4c", 0.25, 0.25, 0.25]], "relaxed_in": "r²SCAN", "starting_structure": "a calculated one from the Materials Project"}, "values": {"bulk_modulus_GPa": 52.5, "shear_modulus_GPa": 33.8, "young_modulus_GPa": 83.6, "poisson_ratio": 0.23, "elastically_stable": true, "elastic_constants_GPa": {"C11": 91.9, "C12": 32.8, "C44": 37.1}, "density_g_per_cm3": 5.21, "hydrostatic_bulk_modulus_GPa": 52.5, "bulk_modulus_bounds_GPa": [52.5, 52.5], "shear_modulus_bounds_GPa": [33.6, 34.1], "universal_anisotropy_index": 0.07, "bulk_over_shear_modulus": 1.55, "young_moduli_along_x_y_z_GPa": [74.6, 74.6, 74.6], "linear_compressibilities_along_x_y_z_per_TPa": [6.35, 6.35, 6.35], "longitudinal_sound_speed_km_per_s": 4.33, "transverse_sound_speed_km_per_s": 2.55, "mean_sound_speed_km_per_s": 2.82, "debye_temperature_K": 307, "minimum_lattice_thermal_conductivity_W_per_m_K": 0.7}, "ground_state": {"method": "r²SCAN", "program": "dft", "energy_above_hull_meV_per_atom": 0, "magnetic_order": "none"}, "notes_on_the_results": {"notes": ["The remaining notes are on the crystal's structure and ground state.", "Learned potentials relaxed some other structures of this formula and put them higher, and DFT didn't calculate them, so one may still be lower.", "In r²SCAN, a gap as narrow as this crystal's is often half the real one, or less."]}, "run_times": {"this_property": ["r²SCAN relaxation in a fixed cell for the elastic constants, 2 runs (3 atoms, 17×17×17 k-mesh, 4 steps): 47 to 49 s each on 16 vCPUs (AMD EPYC)."]}}